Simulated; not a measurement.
{"formula": "ZnZr(SO4)3", "space_group": "R3c", "property": "electronic permittivity and Born charges", "method": {"name": "HSE06 perturbation theory, with the ions held, on the structure from r²SCAN", "program": "dft", "known_error": "In our tests of HSE06 on 19 crystals without moments, the electronic permittivity was typically 2% from the measured one, and at worst 35% too low."}, "notes": ["The indices and the reflectance, at normal incidence, hold well below the gap and above the vibrations, and the polarisability is by Clausius and Mossotti's relation. A single permittivity is a mean over directions, and the single index and the reflectance follow from the mean electronic permittivity. The principal indices are listed lowest first, and the birefringence is their spread.", "Tensors have x along a and y in the plane of a and b, and a Born tensor is that of the atom at its site's listed position, with a row for each direction of the field. An element's sites are numbered in the structure's order.", "The remaining notes are on the crystal's structure and ground state.", "The gap in r²SCAN is typically 20 to 30% too narrow, by our tests."], "caution": "Some of these results are doubtful; see the notes after them.", "values": {"electronic_permittivity": 2.54, "refractive_index": 1.59, "principal_refractive_indices": [1.58, 1.601, 1.601], "birefringence": 0.02, "reflectance_below_the_gap": 0.052, "electronic_polarisability_Å3_per_formula_unit": 20.2, "electronic_permittivity_tensor": [[2.56, 0, 0], [0, 2.56, 0], [0, 0, 2.5]], "born_charges_e": [{"site": "Zn", "mean": 2.71, "tensor": [[2.74, -0.13, 0], [0.13, 2.74, 0], [0, 0, 2.64]]}, {"site": "Zr", "mean": 5.82, "tensor": [[5.86, -0.01, 0], [0.01, 5.86, 0], [0, 0, 5.72]]}, {"site": "S", "mean": 4.19, "tensor": [[4.5, -0.38, 0.57], [-0.36, 4.07, -0.4], [1.12, -0.05, 4.0]]}, {"site": "O1", "mean": -2.1, "tensor": [[-1.35, 0.98, 0.4], [1.14, -3.48, -1.06], [0.64, -1.35, -1.47]]}, {"site": "O2", "mean": -1.45, "tensor": [[-1.24, 0.41, 0.42], [0.35, -1.36, -0.54], [0.27, -0.55, -1.73]]}, {"site": "O3", "mean": -1.98, "tensor": [[-1.35, -0.62, -0.76], [-0.8, -2.13, -1.48], [-0.77, -1.28, -2.47]]}, {"site": "O4", "mean": -1.5, "tensor": [[-1.16, -0.51, -0.26], [-0.49, -2.24, -0.41], [-0.38, -0.57, -1.11]]}]}, "structure": {"cell": {"a": 8.74, "c": 22.583}, "sites": [["Zn", "6a", 0, 0, 0.0005], ["Zr", "6a", 0, 0, 0.2105], ["S", "18b", 0.0121, 0.2945, 0.1021], ["O", "18b", 0.0285, 0.2083, 0.7615], ["O", "18b", 0.0384, 0.2132, 0.0501], ["O", "18b", 0.1534, 0.4644, 0.8222], ["O", "18b", 0.1598, 0.4693, 0.112]], "relaxed_in": "r²SCAN", "starting_structure": "a calculated one from the Materials Project"}, "ground_state": {"method": "r²SCAN", "program": "dft", "energy_above_hull_meV_per_atom": 0, "magnetic_order": "none"}, "notes_on_the_results": {"notes": ["The structure's stability wasn't tested in HSE06. In r²SCAN a vibration at Γ is imaginary, at 53i cm⁻¹."]}, "run_times": {"this_property": ["HSE06 single point (34 atoms, 9 k-points): 36 s on 16 vCPUs (Intel Xeon).", "HSE06 DFPT permittivity and Born charges with their ground state (34 atoms, 9 k-points, further k-points of its own for the field's response): 2.9 min on 32 vCPUs (Intel Xeon).", "Together these used 1.7 vCPU-hours."]}}